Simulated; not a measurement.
{"formula": "ThFe2Si2", "space_group": "I4/mmm", "property": "magnetic ordering temperature, exchange couplings and magnons", "method": {"name": "r²SCAN linear response, with a classical Monte Carlo", "program": "The DFT code and UppASD 6.0.2"}, "notes": ["The spins are turned slightly, with all the electrons free to relax, and the energy is mapped on E = −Σ J e·e over pairs of unit vectors, so a positive J favours parallel spins.", "The Curie–Weiss temperature is much rougher than an ordering temperature, and can have the wrong sign where couplings compete.", "A coupling's neighbours are the number of such pairs that an atom of its first site has, on average.", "The values leave out spin–orbit coupling.", "The remaining notes are on the crystal's structure and ground state.", "r²SCAN can give a metal moments that are too large, or that the real one lacks, and can choose the wrong order."], "caution": "Some of these results are doubtful; see the notes after them.", "structure": {"cell": {"a": 4.056, "c": 9.99}, "sites": [["Th", "2a", 0, 0, 0], ["Fe", "4d", 0, 0.5, 0.25], ["Si", "4e", 0, 0, 0.3723]], "relaxed_in": "r²SCAN", "starting_structure": "a calculated one from the Materials Project"}, "values": {"neel_temperature_K": 383, "mean_field_temperature_K": 500, "curie_weiss_temperature_K": -278, "model_keeps_the_order": true, "magnon_bandwidth_meV": 473, "fastest_magnon_speed_km_per_s": 90, "slowest_magnon_speed_km_per_s": 38, "mean_spins_with_what_they_induce_μB": {"Fe": 2.17}, "chief_couplings": [{"pair": "Fe–Fe", "distance_Å": 2.87, "neighbours": 2, "spins": "opposed", "J_meV": -56.9}, {"pair": "Fe–Fe", "distance_Å": 2.87, "neighbours": 2, "spins": "parallel", "J_meV": 55.1}, {"pair": "Fe–Fe", "distance_Å": 4.06, "neighbours": 4, "spins": "opposed", "J_meV": -24.6}, {"pair": "Fe–Fe", "distance_Å": 5.0, "neighbours": 2, "spins": "opposed", "J_meV": 4.1}, {"pair": "Fe–Fe", "distance_Å": 5.74, "neighbours": 2, "spins": "parallel", "J_meV": -5.0}, {"pair": "Fe–Fe", "distance_Å": 5.74, "neighbours": 2, "spins": "parallel", "J_meV": -2.0}, {"pair": "Fe–Fe", "distance_Å": 5.76, "neighbours": 4, "spins": "parallel", "J_meV": -4.8}, {"pair": "Fe–Fe", "distance_Å": 5.76, "neighbours": 4, "spins": "opposed", "J_meV": -1.3}, {"pair": "Fe–Fe", "distance_Å": 6.43, "neighbours": 4, "spins": "parallel", "J_meV": 7.7}, {"pair": "Fe–Fe", "distance_Å": 6.43, "neighbours": 4, "spins": "parallel", "J_meV": 5.6}]}, "ground_state": {"method": "r²SCAN", "program": "dft", "energy_above_hull_meV_per_atom": 0, "magnetic_order": "antiferromagnetic"}, "repeats": [{"of": "the spins' linear response", "report": ["It gave no result. No other code that we have gives this response for a metal."]}], "notes_on_the_results": {"notes": ["With all its spins parallel, the crystal lies 43 meV per spin above this order in r²SCAN, which is far less than in the model. So its spins don't follow the model, and none of these values can be relied on.", "In this calculation it is a metal.", "All of one atom's couplings add up to: Fe +324 meV. In such a sum each counts as positive where it favours this order. The model fades them out between 12 and 24 Å, and each sum is of the faded ones, though the chief couplings are given whole. Pairs that the crystal's symmetry relates have different couplings in this order, which no Heisenberg model on a rigid lattice would give. One cause may be that the order strains the cell, so that the pairs' lengths differ from those listed by up to 0.08 Å. The couplings are therefore averaged for all but the magnons, and then add up to: Fe +129 meV. In the model, parallel spins lie 101 meV per spin above this order, with the structure held.", "In the model this order is stable against every small turn, so no spiral, canting or other order lies lower.", "Couplings that oppose this order cancel 38% of those that favour it. The Monte Carlo's figure is sensitive to errors in that share.", "The magnons are from linear spin-wave theory without anisotropy. The higher magnons would be broadened by the electrons' spin flips.", "The response is on a k-mesh of 675 points, with a smearing of 0.1 eV.", "A metal's distant couplings converge slowly. In our test on 142 metals of up to 16 atoms, by the force theorem, a k-mesh 1.5 times as fine, with the couplings faded out by 36 Å, changed the mean-field temperature by a median 1%. It changed those stiffnesses and magnon speeds that we would give as values by a median 3%, and one in ten by over 14%, and it reversed the order's stability against small turns in 9 of the metals.", "The remaining notes are on the crystal's structure and ground state.", "In its magnetic order, a distortion strains the crystal by up to 1.4%, which is averaged out in the structure that is given."]}, "run_times": {"this_property": ["r²SCAN single point (10 atoms, 96 k-points, spin-polarised, light settings): 13 s on 4 vCPUs (AMD EPYC).", "r²SCAN single point with exchange couplings (10 atoms, 675 k-points, spin-polarised): 12 min on 8 vCPUs (Intel Xeon).", "UppASD, classical Heisenberg Monte Carlo temperature scan with the model's ground state and spin waves (4 spins and 2,856 couplings per cell, supercells of some thousands of spins): 5.4 min on 4 vCPUs (AMD EPYC).", "Together these used 2.0 vCPU-hours."]}}